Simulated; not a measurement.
{"formula": "LaCe2UO8", "space_group": "Pmmm", "property": "altermagnetism and spin splitting", "method": {"name": "r²SCAN+U (U = 1 eV on Ce and 1 eV on uranium)", "program": "dft", "known_error": "Its classing of a given order agreed with a second analysis for all 137 antiferromagnets in our tests, so it is as sure as the calculated order and structure."}, "notes": ["The values leave out spin–orbit coupling.", "The remaining notes are on the crystal's structure and ground state.", "The moments on uranium are the spins alone, without the orbital moment, which opposes the spin and is usually as large or larger. The real moments on uranium, and their order, may be quite different, or they may vanish.", "In our tests on UO₂, CeO₂ and CeF₃, the gap in r²SCAN+U was about 1 to 3 eV too narrow (against the measured gaps in Chen and Kaltsoyannis, J. Phys. Chem. C 126, 11426, 2022; Lukens et al., Chemical Science, 2023; and Itoh et al., Journal of Luminescence, 2009).", "With spin–orbit coupling a gap in r²SCAN+U is usually too narrow, so it needn't be nearer the real one than the gap without.", "r²SCAN+U can choose the wrong magnetic order, or give one to a crystal that really has none."], "values": {"is_altermagnet": false, "largest_spin_moment_within_a_sphere_μB": 0.88}, "structure": {"cell": {"a": 3.989, "b": 5.463, "c": 7.564}, "sites": [["La", "1a", 0, 0, 0], ["Ce", "2t", 0.5, 0.5, 0.252], ["U", "1c", 0, 0, 0.5], ["O", "2o", 0.5, 0.2649, 0], ["O", "2p", 0.5, 0.2388, 0.5], ["O", "4u", 0, 0.2504, 0.2734]], "relaxed_in": "r²SCAN+U (U = 1 eV on Ce and 1 eV on uranium)", "starting_structure": "a calculated one from the Alexandria database"}, "ground_state": {"method": "r²SCAN+U", "program": "dft", "energy_above_hull_meV_per_atom": 22, "magnetic_order": "antiferromagnetic"}, "notes_on_the_results": {"notes": ["In the calculated order, spins are opposed in all of the U–U pairs at 3.99 Å and in all at 5.46 Å. The real crystal's pattern can be another.", "It isn't an altermagnet, since a translation takes one spin's atoms to the other's, which makes the two spins' bands the same at every k-point. None of the orders that were searched is one."]}}